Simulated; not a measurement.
{"formula": "InGaTeO6", "space_group": "P-31c", "property": "orbital make-up of the electronic states", "method": {"name": "r²SCAN, with Löwdin's projections of the states", "program": "our DFT code", "known_error": "In our tests on 61 crystals, our DFT code and VASP agreed within 0.05 eV on a centre and 1 point on a share nine times in ten, but another choice of orbitals often changes a share by 10 to 60% of itself, and typically moves a centre by 0.1 eV, or by 0.3 for an early metal's d and 0.7 for a metal's p."}, "notes": ["Our DFT code projects the states on free atoms' orbitals, made orthogonal by Löwdin's method, and our own script averages over energy, so counts and shares are approximate.", "A shell's centre is the mean energy of the middle 80% of its filled states, over all its element's atoms, and its marks are the means around their 10% and 90% points. Its count includes its share of the bonds, so a formally empty shell has one too.", "What a shell has below the lowest energy that is counted, as in the 2s bands of N, O and F, is left out, so its count can be short.", "Energies are from the valence-band top, and states are counted down to −12 eV, or −17 for In 5s, Ga 4s and Te 5s. A shell may have gaps between its marks, so its centre is a mean and needn't be a level. Weight in a distant band can pull a mark far out, and the centre too.", "The shares of the highest filled and the lowest empty state are means over any states that are degenerate with them. Those within 0.3 eV can differ, since a flatter band nearby can outweigh that state.", "The rest of the states lies in shells that aren't named, such as most elements' outer s, or in no orbital, as between the atoms.", "These states are calculated without spin–orbit coupling, which would split In 5p and Te 5p.", "The remaining notes are on the crystal's structure and ground state.", "The gap of an oxide of Zn, Cd, In or tetravalent Sn in r²SCAN is often half the real one."], "structure": {"cell": {"a": 5.081, "c": 9.195}, "sites": [["In", "2b", 0, 0, 0], ["Ga", "2c", "1/3", "2/3", 0.25], ["Te", "2d", "2/3", "1/3", 0.25], ["O", "12i", 0.0073, 0.36, 0.6351]], "relaxed_in": "r²SCAN", "starting_structure": "a calculated one from the Alexandria database"}, "values": {"filled_shells": {"In 5s": {"electrons_per_atom": 0.5, "centre_eV": -5.11, "lower_mark_eV": -7.2, "upper_mark_eV": -2.7}, "In 5p": {"electrons_per_atom": 0.7, "centre_eV": -3.45, "lower_mark_eV": -6.2, "upper_mark_eV": -1.7}, "Ga 4s": {"electrons_per_atom": 0.5, "centre_eV": -5.59, "lower_mark_eV": -7.6, "upper_mark_eV": -4.5}, "Ga 4p": {"electrons_per_atom": 0.7, "centre_eV": -3.51, "lower_mark_eV": -5.5, "upper_mark_eV": -1.8}, "Te 5s": {"electrons_per_atom": 0.7, "centre_eV": -9.12, "lower_mark_eV": -10.4, "upper_mark_eV": -8.1}, "Te 5p": {"electrons_per_atom": 1.2, "centre_eV": -5.02, "lower_mark_eV": -6.0, "upper_mark_eV": -3.1}, "O 2p": {"electrons_per_atom": 4.9, "centre_eV": -2.28, "lower_mark_eV": -5.6, "upper_mark_eV": -0.3}}, "shares_within_0.3_eV_of_the_valence_band_top_percent": {"O 2p": 98, "the rest": 2}, "shares_within_0.3_eV_of_the_conduction_band_bottom_percent": {"In 5s": 31, "Te 5s": 17, "O 2p": 16, "Ga 4s": 10, "In 5p": 1, "Ga 4p": 1, "the rest": 25}, "shares_of_the_highest_filled_state_percent": {"O 2p": 98, "the rest": 2}, "shares_of_the_lowest_empty_state_percent": {"In 5s": 34, "Te 5s": 18, "O 2p": 11, "Ga 4s": 11, "the rest": 26}}, "ground_state": {"method": "r²SCAN", "program": "our DFT code", "energy_above_hull_meV_per_atom": 14, "magnetic_order": "none"}, "run_times": {"this_property": ["Our DFT code, r²SCAN single point with density of states (18 atoms, 108 k-points, 1,014-point k-mesh for the density of states): 13 s on 16 vCPUs (AMD EPYC)."]}}